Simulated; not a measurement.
{"formula": "K2MnO4", "space_group": "Pnma", "property": "band gap", "method": {"name": "HSE06, without phonons or spin–orbit coupling", "program": "dft", "known_error": "In our tests on 44 magnetic insulators of 3d metals, HSE06 missed the measured gap, mostly an edge of absorption, by 0.7 eV on average, and was usually too wide."}, "notes": ["HSE06 can hold up moments and open a false gap in a compound that is really a metal, as many with one d electron or a mixed valence are.", "The remaining notes are on the crystal's structure and ground state.", "r²SCAN+U can choose the wrong magnetic order, or give one to a crystal that really has none."], "caution": "The crystal's structure or ground state is in some doubt; see the notes after the results.", "structure": {"cell": {"a": 7.628, "b": 5.812, "c": 10.321}, "sites": [["K", "4c", 0.0145, 0.25, 0.1965], ["K", "4c", 0.3377, 0.25, 0.9133], ["Mn", "4c", 0.2708, 0.25, 0.5785], ["O", "4c", 0.2038, 0.25, 0.427], ["O", "4c", 0.4848, 0.25, 0.5818], ["O", "8d", 0.1919, 0.0218, 0.6513]], "relaxed_in": "r²SCAN+U (U = 1.7 eV on Mn)", "starting_structure": "a calculated one from the Materials Project"}, "values": {"band_gap_eV": 1.83, "gap_type": "direct", "valence_top_at": "Γ", "conduction_bottom_at": "Γ", "least_direct_gap_eV": 1.83, "sizes_of_the_largest_moments_within_atomic_spheres_μB": {"Mn": 0.81}}, "ground_state": {"method": "r²SCAN+U", "program": "dft", "energy_above_hull_meV_per_atom": 0, "band_gap_eV": 0.27, "magnetic_order": "ferromagnetic", "kind_of_order_is_decided_in_this_method": false}, "notes_on_the_results": {"notes": ["Both edges belong to the majority spin.", "The remaining notes are on the crystal's structure and ground state.", "The magnetic order is undecided, since the lowest states are too close to rank with confidence.", "The gap depends on the order: in r²SCAN+U and on the same k-points, another state, with opposed spins and no net moment, has a gap that is 0.20 eV wider."]}, "run_times": {"this_property": ["HSE06 single point with band energies, 2 runs (28 atoms, 18 k-points, spin-polarised): 87 s (bands at 5 k-points) and 1.7 min (bands at 6 k-points) on 16 vCPUs."]}}